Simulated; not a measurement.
{"formula": "Rh3Sb2As2", "space_group": "P2_1/c", "property": "electric field gradients and quadrupole couplings", "method": {"name": "r²SCAN", "program": "dft", "known_error": "In our tests on 74 crystals, 83 quadrupole couplings of various elements lay typically 10% from the measured ones, and within 25% four times in five, though small ones can be far off."}, "notes": ["The gradients are for atoms at rest. Vzz is the tensor's principal value of largest size. A coupling is the size of eQVzz/h, for the isotope's tabulated quadrupole moment Q (Stone, IAEA, INDC(NDS)-0833, 2021). A site's number counts its element's sites in the structure's order.", "Spin–orbit coupling is left out, which can move the gradients at and beside Sb. In our tests it moved some heavy elements' by next to nothing, and Bi's in Bi₂Se₃ by over half."], "caution": "Some of these results are doubtful; see the notes after them.", "values": {"sites": {"Rh1": {"Vzz_1e21_V_per_m2": 3.43, "asymmetry": 0.2}, "Rh2": {"Vzz_1e21_V_per_m2": 2.52, "asymmetry": 0.37}, "Sb": {"Vzz_1e21_V_per_m2": 19.2, "asymmetry": 0.34, "isotope": "121Sb", "quadrupole_coupling_size_MHz": 252, "highest_NQR_line_MHz": 74.0}, "As": {"Vzz_1e21_V_per_m2": 16.4, "asymmetry": 0.52, "Vzz_axis": "at 79° to its shortest bond (to Rh)", "isotope": "75As", "quadrupole_coupling_size_MHz": 123, "highest_NQR_line_MHz": 64.4}}}, "structure": {"cell": {"a": 6.648, "b": 6.716, "c": 6.569, "beta": 113.55}, "sites": [["Rh", "2a", 0, 0, 0], ["Rh", "4e", 0.3073, 0.0191, 0.794], ["Sb", "4e", 0.1306, 0.6564, 0.8977], ["As", "4e", 0.3632, 0.159, 0.1594]], "relaxed_in": "r²SCAN", "starting_structure": "a calculated one from the Alexandria database"}, "ground_state": {"method": "r²SCAN", "program": "dft", "energy_above_hull_meV_per_atom": 98, "magnetic_order": "none"}, "notes_on_the_results": {"notes": ["By Löwdin's projections, As's p orbital along the axis of Vzz holds 1.02 electrons, and the two across it 1.18 each on average. These counts move charge from anions to cations, so they compare only between sites with like neighbours, and to about 0.03 electron. In our tests an imbalance of under 0.2 electron followed the gradient poorly.", "At Rh1, Rh2 and Sb, a coarser mesh of k-points may change the gradient by up to a quarter, or by 0.04 × 10²¹ V/m² where it is small."]}, "run_times": {"this_property": ["r²SCAN single point with electric field gradients, 2 runs (14 atoms): 23 s (336 k-points) and 59 s (720 k-points) on 16 vCPUs (Intel Xeon).", "r²SCAN single point (14 atoms, 336 k-points): 18 s on 16 vCPUs (AMD EPYC).", "Together these used 27 vCPU-minutes."]}}